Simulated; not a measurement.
{"formula": "ScZr4In5", "space_group": "P4/mmm", "property": "optical response and colour of a metal", "method": {"name": "r²SCAN", "program": "dft", "known_error": "In our tests on 21 metals, its reflectance near 633 nm missed the measured one by 4 percentage points in the median, but by 19 to 28 in copper, TiN and AuAl₂, and in an earlier test by 38 in VN."}, "notes": ["The spectrum is that of independent particles, without local fields or spin–orbit coupling. The free electrons' damping isn't calculated, but taken as 0.1 eV. The transitions between bands are smeared by 0.1 eV, and their lifetimes, which would smooth peaks and dips, are left out.", "A reflectance is a flat surface's at normal incidence, and the colour is that of its mirror reflection in daylight. They and ε are means over polarisations. The film is free-standing and has that mean ε, and the sunlight is AM1.5G. The sphere is far smaller than the wavelength, and a value for a range is a mean over photon energy.", "These are the figures of the magnetic order that is given, and can change much with that order. The plasma energy and colour can be far off if the moments are false.", "The lowest plasmon is taken as the first energy at which ε₁ rises through zero with an ε₂ under 2, or under 5 if that zero is sharp. The strongest peak of energy loss can lie far higher. Over 8 eV ε₁ often grazes zero, so the plasmon can be many eV wide, and another zero could have counted. Its energy hasn't been tested against measurement.", "The remaining notes are on the crystal's structure and ground state.", "r²SCAN can give a metal moments that are too large, or that the real one lacks, and can choose the wrong order."], "caution": "The crystal's structure or ground state is in some doubt; see the notes after the results.", "values": {"unscreened_plasma_energy_of_free_electrons_eV": 4.45, "least_unscreened_plasma_energy_over_polarisations_eV": 3.01, "polarisation_of_plasmon_and_onset": "across c", "lowest_plasmon_eV": 14.16, "interband_onset_eV": null, "reflectance_percent": {"450 nm": 46, "550 nm": 45, "633 nm": 48, "650 nm": 48}, "permittivity_at_633_nm": {"ε1": 3.7, "ε2": 17}, "interband_ε2": {"0.5 eV": 35, "0.75 eV": 22, "1 eV": 15, "1.25 eV": 18, "1.5 eV": 19, "2 eV": 16, "3 eV": 16, "5 eV": 13}, "colour_CIELAB": {"L*": 74, "a*": 2, "b*": 0, "C*": 2}, "sunlight_absorbed_by_an_opaque_piece_percent": 48, "daylight_through_a_10_nm_film_percent": 28, "width_of_hyperbolic_range_eV": 0.0, "absorption_of_a_small_sphere_in_water_um2_per_um3": {"400 to 700 nm": 14, "700 to 1350 nm": 6.9}, "mean_interband_ε2_from_800_to_2500_nm": 20}, "structure": {"cell": {"a": 3.151, "c": 22.172}, "sites": [["Sc", "1a", 0, 0, 0], ["Zr", "2g", 0, 0, 0.2009], ["Zr", "2g", 0, 0, 0.3997], ["In", "1d", 0.5, 0.5, 0.5], ["In", "2h", 0.5, 0.5, 0.1001], ["In", "2h", 0.5, 0.5, 0.3003]], "relaxed_in": "r²SCAN", "starting_structure": "a calculated one from the Alexandria database"}, "ground_state": {"method": "r²SCAN", "program": "dft", "energy_above_hull_meV_per_atom": 0, "magnetic_order": "ferromagnetic", "kind_of_order_is_decided_in_this_method": false}, "notes_on_the_results": {"notes": ["The free electrons' plasma energy is 4.45 eV (5.0 across c and 3.0 along c). The plasmon is given for light polarised across c, where the crystal conducts best. That polarisation's ε₁ first rises through zero at 1.27 eV, but with an ε₂ of 17 that is too damped to count as a plasmon. The lowest zero that is sharp, or has little loss, is the plasmon at 14.16 eV.", "For light polarised across c, the ε₂ of the transitions between bands is already over 1 at 0.3 eV, the lowest energy that is looked at, so no onset is given. A clear window, in which it stays under 1 just above the plasmon, is looked for only where the plasmon lies under 5 eV.", "The absorption of a small sphere of it in water has no strong, clear peak between 0.5 and 5 eV, but rises to 40 μm² per μm³ by 5 eV. The sphere's plasmon needs ε₁ near −3.5 and a small ε₂.", "From 3.38 eV to 4.28 eV, ε₁ is negative for one polarisation and positive for another, and that is the widest of several such stretches. But to count as hyperbolic it has to be larger in size than ε₂ in both, and no such range is 0.05 eV wide. Within that stretch it comes nearest at 4.16 eV, where ε is −0.64 + 13i across c and 1.1 + 9.6i along c.", "The remaining notes are on the crystal's structure and ground state.", "The magnetic order is undecided, since the lowest states are too close to rank with confidence."]}, "run_times": {"this_property": ["r²SCAN single point with independent-particle optics (10 atoms, 484 k-points, 242-point k-mesh for the optics, 153 bands, k·p interpolation between the k-points, spin-polarised): 56 s on 16 vCPUs (AMD EPYC)."]}}